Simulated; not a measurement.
{"formula": "LiTaO3", "space_group": "Pnma", "property": "point defect", "of": {"defect": "Ta vacancy"}, "method": {"name": "r²SCAN supercell at one k-point, searched from several starting structures in PBEsol, corrected for its size, and set against HSE06's band edges", "program": "VASP 6.6.1, with our DFT code for the band edges and the permittivity, and pydefect 0.10.1 for the correction"}, "notes": ["Charges from +3 to −5 were calculated, in a supercell of 80 atoms whose images lie 9.9 Å apart. There, at one mean-value k-point, away from Γ, VASP relaxed 76 defect structures with PBEsol, and then, with r²SCAN, the best at each charge that the defect held. A relaxation stops, often at its first step in the second functional, once it is predicted to gain under 4 meV more in the first or 8 meV in the second, and that gain is counted. One that runs out of steps may have up to 50 meV left. The size correction (after Kumagai and Oba) uses a static permittivity of 19 to 76 by axis.", "The remaining notes are on the crystal's structure and ground state.", "In a wide-gap oxide of Ti, V, Nb, Ta, Mo or W, the gap in r²SCAN is typically 0 to 15% below the measured edge of absorption, by our tests."], "caution": "Some of these results are doubtful; see the notes after them.", "values": {"host_band_gap_eV": 4.24, "stable_charges": null, "transition_levels": [{"charges": "+2/+1", "above_valence_band_eV": null, "below_conduction_band_eV": null}, {"charges": "+1/0", "above_valence_band_eV": null, "below_conduction_band_eV": null}, {"charges": "0/-1", "above_valence_band_eV": 1.58, "below_conduction_band_eV": 2.66}, {"charges": "-1/-5", "above_valence_band_eV": 1.85, "below_conduction_band_eV": 2.39}], "formation_energy_with_fermi_level_at_valence_band_top_eV": {"+3": 4.04, "+2": 3.77, "+1": null, "0": 6.07, "-1": 7.65, "-2": 10.08, "-3": 11.54, "-4": 13.28, "-5": 15.05}, "formation_energy_with_fermi_level_in_mid_gap_eV": 4.45, "growth_for_these_energies": {"favours_the_defect": "most", "chemical_potentials_from_elements_at_0_K_eV": {"Ta": -8.22}, "in_equilibrium_with": ["the phases into which the crystal would decompose, in its place", "O₂ gas at 1000 K and 1 bar", "solid Li₃TaO₄ from the Materials Project", "solid LiTa₃O₈ from the Materials Project"]}, "opposite_growth": {"chemical_potentials_from_elements_at_0_K_eV": {"Ta": -0.48}, "in_equilibrium_with": ["the phases into which the crystal would decompose, in its place", "solid Li₃TaO₄ from the Materials Project", "solid LiTa₃O₈ from the Materials Project", "solid LiTaO₂ (structure by analogy)"], "adds_to_formation_energy_eV": 7.74}, "unpaired_electrons": {"+2": 1, "+1": 0, "0": 1, "-1": 0, "-5": 0}, "capture_of_a_carrier": {"charge_before": -4, "captures": "electron", "zero_phonon_line_eV": 2.46, "relaxation_energy_eV": 1.36, "mean_phonon_energy_meV": 63, "huang_rhys_factor": 21.5, "classical_barrier_to_nonradiative_capture_eV": 0.22, "emission_peak_if_radiative_eV": 1.1, "emission_width_at_300_K_eV": 0.75}}, "structure": {"cell": {"a": 5.076, "b": 8.499, "c": 4.702}, "sites": [["Li", "4a", 0, 0, 0], ["Ta", "4c", 0.0564, 0.25, 0.4431], ["O", "4c", 0.3917, 0.25, 0.6924], ["O", "8d", 0.2022, 0.6023, 0.7068]], "relaxed_in": "r²SCAN", "starting_structure": "a calculated one from the Materials Project"}, "ground_state": {"method": "r²SCAN", "program": "our DFT code", "energy_above_hull_meV_per_atom": 111, "magnetic_order": "none"}, "notes_on_the_results": {"notes": ["Aligned by the mean electrostatic potential, HSE06's valence-band top lies 0.76 eV below r²SCAN's, and its conduction-band bottom 0.32 eV above r²SCAN's, whose gap is 3.16 eV with the supercell's settings. These values leave out spin–orbit coupling, which hardly changes the ground state's gap. Unless it is said below, a deep level stays put while those edges move, so its depth changes by that edge's shift.", "The level (−1/−5) takes more than one electron at once (negative U), and there the charge −2 lies 0.57 eV higher, −3 lies 0.19 eV higher and −4 lies 0.07 eV higher.", "At a charge of −5, one Li atom nearby moves 3.1 Å, into the empty site, and then has 5 O at 1.87 to 2.25 Å. At a charge of −1, one O atom nearby moves 1.8 Å, into the empty site, and then has 2 O at 1.47 Å. At a charge of 0, with one unpaired electron and 68% of the atoms' spin on two O, one O atom nearby moves 1.8 Å, into the empty site, and then has 2 O at 1.35 to 1.38 Å. At a charge of +2, with one unpaired electron and 90% of the atoms' spin on three O, one O atom nearby moves 1.5 Å towards the site, and then has 2 O at 1.35 Å, while 2 other O atoms move 0.8 to 0.9 Å away from the site, and 5 atoms have between them formed 3 O–O bonds of 1.34 to 1.50 Å.", "At a charge of −3 it or the atoms near it can rearrange, but the best such structure that was found misses being stable by 0.19 eV where it comes nearest: one Li atom nearby moves 2.0 Å towards the site, and then has 4 O at 1.81 to 2.15 Å, and two O have formed a bond of 1.51 Å.", "Lower forms of this crystal don't count as competing phases. So where a listed phase is only such a form with defects in it, as judged by its atoms' distances to their neighbours, its energy is raised by this crystal's height above that form. These energies put the crystal 73 meV per atom above its competing phases of other formulas, so it is taken as level with them, which narrows the chemical potentials' range or fixes them.", "At a charge of −4 the defect can capture an electron from the conduction-band bottom, which frees 2.46 eV. The atoms then move, by 2.7 amu^½ Å in mass-weighted distance, and give 1.36 eV to phonons, so the emission peaks at 1.10 eV. Of that relaxation, 0.37 eV is the correction for the cell's size, mostly for the ions' polarisation beyond it. The motion and its forces are only those within the cell. By the forces that set off that motion, the phonons' mean energy is 63 meV, and so the Huang–Rhys factor is 21. That makes the band 0.69 eV wide at half its height in the cold, and 0.75 eV at 300 K. The two states' parabolas cross 0.22 eV up, which is the classical barrier to capture without light. Any error in HSE06's gap passes into these energies. This capture is at the level (−4/−5), 1.78 eV above the valence-band top and 2.46 eV below the conduction-band bottom. That isn't among the levels above, since the state at a charge of −4 misses being stable by 0.07 eV where it comes nearest. In that state, with one unpaired electron and 61% of the atoms' spin on one O, one Li atom nearby moves 3.2 Å, into the empty site, and then has 5 O at 1.92 to 2.23 Å. Stiff modes rule the phonons' mean energy, so the Huang–Rhys factor is a lower bound. In our tests in GaN, this method's emission peaks were 0.15 to 0.9 eV too low.", "At a charge of −3 or above, the vacancy's holes can bond the anions around it in many ways. So further starting structures brought those anions together, or moved one towards the empty site. The most promising new structures, if any, were also relaxed in r²SCAN, and count where it finds them clearly lower. A still lower one isn't ruled out. At a charge of −5 the correction for the cell's size is 2.6 eV. It takes the charge as a point, and hasn't been tested here at so high a charge, so what rests on that state is less sure than usual.", "The closed shell at a charge of +1 came out unstable beside a stable open one, from whose structure it wasn't started. So a lower form or spin of it may have been missed, and its energy and levels aren't settled.", "These numbers aren't settled, and are only for information. The charges that came out stable are +2, 0, −1 and −5. With the Fermi level at the valence-band top, the formation energy came out at 5.20 eV at a charge of +1. Counted from the valence-band top, the runs put the level (+2/0) at 1.15 eV.", "O₂ is taken as no richer than at 1000 K and 1 bar, and all else is at 0 K. With the Fermi level less than 1.23 eV below the conduction-band bottom its energy is below zero, so it would form until it had pushed the Fermi level back. No growth is in equilibrium with so unstable a crystal. Its own atoms' chemical potentials are on average 0.07 eV higher than those that are used, and one element's may be many times that, which would shift the formation energies, but not the levels.", "The size correction reaches 2.6 eV, so the energy at a charge of −4 and −5 is less sure. Its structure at a charge of +1 isn't described here, and may differ by bonds that are broken or made. At a charge of −5 it has in effect become Li on Ta's site beside a vacancy of Li. No barrier to that change was calculated, so a plain vacancy may persist, with other levels. Only the nearest neighbours are listed, so longer bonds may be left out. In such a compound of Ta, HSE06's gap may be too wide as well as too narrow, and the levels' depths err with it. The edges' error also passes into the formation energies of charged states, and of those with a shallow or localised carrier.", "The remaining notes are on the crystal's structure and ground state.", "The crystal lies 111 meV per atom above another structure of this formula, a measured one (COD 2101846) in space group R3c."], "on_the_method": {"known_error": "This sort of defect wasn't checked systematically, but donors' levels deeper than 0.1 eV were 0.4 eV from measured ones on average, and anion vacancies' 0.6 eV; formation energies were 0.5 eV off for Schottky and Frenkel pairs, nearly all in halides, and a like calculation of neutral oxygen vacancies was 0.8 eV off."}}, "run_times": {"this_property": ["Our DFT code, r²SCAN single point (20 atoms, 48 k-points): 11 s on 4 vCPUs (AMD EPYC).", "Our DFT code, HSE06 single point (20 atoms, 32 k-points): 26 s on 16 vCPUs (AMD EPYC).", "Our DFT code, r²SCAN single point with band energies (20 atoms, 108 k-points, bands at 4 k-points): 16 s on 4 vCPUs (Intel Xeon Platinum 8488C).", "Our DFT code, r²SCAN DFPT Γ-point phonons, permittivity and Born charges with their ground state (20 atoms, 48 k-points, 192-point k-mesh for the field's response in a reduced basis): 4.0 min on 16 vCPUs (AMD EPYC).", "pydefect, finite-size charge corrections, 85 runs: 2 to 4 s each on 4 vCPUs, summing to 3.6 min.", "Its runs, timed or not, include those on the perfect crystal, and any on an element, but not those behind its hull of competing phases."]}}